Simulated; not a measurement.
{"formula": "Pb2(VO)3(SeO3)5", "space_group": "Pnma", "property": "a calculation that gave no result", "of": "relaxed structure and ground state", "method": {"name": "vdW-DF2", "program": "VASP 6.6.1", "in_general": "The crystal is relaxed with density functional theory in VASP, a plane-wave PAW code, using vdW-DF2, a nonlocal van der Waals functional, with spin. DFT starts from a learned potential's guess (PET-MAD or PET-OMat) where that lies near the starting structure, and from the starting structure too where the guess goes far. A few collinear magnetic orders are tried wherever a moment survives, and the relaxation keeps the starting symmetry unless such an order lowers it. All this is at 0 K, for perfectly ordered crystals, without zero-point energy, spin–orbit coupling or a Hubbard U. VASP gives the energies, forces and stresses, and our own optimiser moves the atoms and the cell, with the stress corrected for the finite cutoff."}, "notes": ["Its times may leave out other runs that it had begun."], "structure": {"relaxed_in": null, "starting_structure": "a measured one from the Crystallography Open Database", "before_relaxation": {"space_group": "Pnma", "cell": {"a": 17.013, "b": 10.71, "c": 9.059}, "sites": [["Pb", "4c", 0.1918, 0.25, 0.1327], ["Pb", "4c", 0.2823, 0.25, 0.644], ["V", "4c", 0.4787, 0.25, 0.5202], ["V", "8d", 0.1573, 0.5075, 0.4729], ["Se", "4c", 0.0622, 0.25, 0.6052], ["Se", "8d", 0.0455, 0.0188, 0.1835], ["Se", "8d", 0.1869, 0.519, 0.8268], ["O", "4c", 0.0421, 0.25, 0.7823], ["O", "4c", 0.4294, 0.25, 0.3704], ["O", "8d", 0.058, 0.1164, 0.0352], ["O", "8d", 0.0869, 0.605, 0.4687], ["O", "8d", 0.0887, 0.6137, 0.1181], ["O", "8d", 0.1191, 0.0821, 0.2867], ["O", "8d", 0.1292, 0.1309, 0.6037], ["O", "8d", 0.2156, 0.5633, 0.6531], ["O", "8d", 0.2422, 0.6227, 0.9207], ["O", "8d", 0.2488, 0.6019, 0.3646]]}}, "notes_on_the_results": {"notes": ["It was stopped before it finished."]}, "run_times": {"this_calculation": ["The learned potential PET-OMat, first guess at the structure, which DFT may not use (112 atoms): 21 s on 4 vCPUs (AMD EPYC).", "VASP, vdW-DF2 single point, 8 runs (112 atoms, 4 k-points, light settings): from 23 min to 65 min (spin-polarised) on 32 vCPUs, summing to 6.0 h.", "The learned potential PET-OMat, finite-difference Hessian to precondition DFT's relaxation, 4 runs (112 atoms): 29 to 40 s each on 4 vCPUs (AMD EPYC), summing to 2.4 min.", "VASP, vdW-DF2 relaxation, 4 runs (112 atoms, spin-polarised): from 5.8 h (18 k-points, 3 steps) to 7.1 h (4 k-points, 8 steps) on 32 vCPUs (AMD EPYC), summing to 26 h.", "VASP, vdW-DF2 single point with band energies, unfinished, 2 runs (112 atoms, 18 k-points, spin-polarised): 6.0 to 10 h each on 32 vCPUs (AMD EPYC).", "VASP, check of an input that wasn't run, unfinished: 2 s on 32 vCPUs (AMD EPYC).", "Together these used 1523 vCPU-hours."]}}